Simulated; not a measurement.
{"formula": "BaNb2O6", "space_group": "C222_1", "property": "Seebeck coefficient against doping and temperature", "of": {"carriers": "holes"}, "method": {"name": "Boltzmann equation at a constant relaxation time, on HSE06's bands with spin–orbit coupling, as our own script fitted them to its levels and r²SCAN's", "program": "The DFT code and BoltzTraP2 26.3.1", "known_error": "In our only tests with gaps over 1 eV in r²SCAN, on three oxides and TiCoSb, whose gaps reach 2.2 eV, it fell short of all 14 measured coefficients, typically by a third. Our checks add no k-points between the lines that a note describes, so a value can occasionally be off by several times what they show, above all where many bands cross near an edge, as in a supercell."}, "notes": ["Each mass is that of one parabolic band with as many holes and the same conductivity or Seebeck coefficient.", "The values without an axis are for grains of all orientations side by side.", "While one sign of carrier conducts, the coefficient depends on how the relaxation time changes with energy, and not on its length. The second set of values has scattering in proportion to the density of states, which in doped crystals missed measurements by more, nearly always falling short, and sometimes had the wrong sign.", "Doping only moves the Fermi level in the static crystal's bands, which is crude at 10²¹ per cm³. Phonon drag and polarons are left out, and whether the crystal can be so doped or so heated isn't calculated.", "The remaining notes are on the crystal's structure and ground state.", "A real form can lie above another if it is made at high pressure or temperature. DFT can also misrank two forms, as r²SCAN puts rutile above anatase, and hcp Co above bcc.", "In a wide-gap oxide of Ti, V, Nb, Ta, Mo or W, the gap in r²SCAN is typically 0 to 15% below the measured edge of absorption, by our tests."], "caution": "Some of these results are doubtful; see the notes after them.", "structure": {"cell": {"a": 7.821, "b": 12.28, "c": 10.34}, "sites": [["Ba", "4b", 0, 0.0735, 0.25], ["Ba", "4b", 0, 0.6304, 0.25], ["Nb", "8c", 0.2284, 0.3617, 0.0722], ["Nb", "8c", 0.2318, 0.1431, 0.9228], ["O", "4a", 0.1979, 0, 0], ["O", "4a", 0.8089, 0, 0], ["O", "8c", -0.0003, 0.3799, 0.4649], ["O", "8c", -0.0021, 0.1589, 0.6146], ["O", "8c", 0.2197, 0.201, 0.3914], ["O", "8c", 0.2147, 0.4189, 0.25], ["O", "8c", 0.2191, 0.2035, 0.1078]], "relaxed_in": "r²SCAN", "starting_structure": "a measured one from the Crystallography Open Database"}, "values": {"net_doping_per_cm3": [1e+18, 1e+19, 1e+20, 1e+21], "seebeck_coefficient_microvolt_per_K": {"300 K": [712, 514, 317, 133], "600 K": [782, 583, 385, 189], "900 K": [821, 623, 424, 228]}, "seebeck_coefficient_with_scattering_by_density_of_states_microvolt_per_K": {"300 K": [662, 464, 267, 86], "600 K": [746, 548, 350, 159], "900 K": [792, 594, 396, 201]}, "seebeck_coefficient_by_axis_microvolt_per_K": {"a": {"300 K": [735, 537, 340, 153], "600 K": [794, 595, 397, 198], "900 K": [826, 628, 429, 231]}, "b": {"300 K": [689, 491, 293, 104], "600 K": [778, 580, 382, 194], "900 K": [851, 652, 455, 265]}, "c": {"300 K": [696, 498, 301, 116], "600 K": [767, 568, 370, 175], "900 K": [804, 605, 407, 210]}}, "conductivity_over_relaxation_time_1e18_per_ohm_m_s": {"300 K": [0.0049, 0.049, 0.48, 3.9], "600 K": [0.0031, 0.031, 0.3, 2.7], "900 K": [0.0023, 0.023, 0.22, 2.1]}, "conductivity_over_relaxation_time_by_axis_1e18_per_ohm_m_s": {"a": {"300 K": [0.0064, 0.064, 0.63, 5.9], "600 K": [0.0047, 0.047, 0.46, 4.3], "900 K": [0.0036, 0.036, 0.36, 3.3]}, "b": {"300 K": [0.0018, 0.018, 0.18, 1.3], "600 K": [0.001, 0.01, 0.098, 0.84], "900 K": [0.00078, 0.0078, 0.078, 0.73]}, "c": {"300 K": [0.0064, 0.063, 0.62, 4.7], "600 K": [0.0035, 0.035, 0.35, 3.0], "900 K": [0.0024, 0.024, 0.24, 2.2]}}, "fermi_level_below_the_valence_band_top_eV": {"300 K": [-0.16, -0.1, -0.04, 0.03], "600 K": [-0.38, -0.26, -0.14, -0.01], "900 K": [-0.61, -0.43, -0.25, -0.06]}, "conductivity_mass_in_electron_masses": {"300 K": [5.8, 5.8, 5.9, 7.2], "600 K": [9.2, 9.2, 9.3, 10], "900 K": [12, 12, 13, 14]}, "seebeck_mass_in_electron_masses": {"300 K": [5.5, 5.5, 5.4, 5.2], "600 K": [4.7, 4.7, 4.6, 4.4], "900 K": [4.2, 4.2, 4.2, 4.0]}, "highest_power_factor_over_relaxation_time_1e10_W_per_m_K2_s": {"300 K": 7.5, "600 K": 9.7, "900 K": 11}, "doping_at_that_power_factor_per_cm3": {"300 K": 6e+20, "600 K": 1e+21, "900 K": 1e+21}, "seebeck_coefficient_at_that_power_factor_microvolt_per_K": {"300 K": 176, "600 K": 189, "900 K": 228}, "gap_of_these_bands_eV": 4.44}, "ground_state": {"method": "r²SCAN", "program": "dft", "energy_above_hull_meV_per_atom": 7, "magnetic_order": "none"}, "notes_on_the_results": {"notes": ["The holes are so heavy that they may hop rather than move in bands, which the calculation assumes.", "The bands are r²SCAN's, corrected by a fit to HSE06's own levels at 36 k-points. Near the edges the fit misses a point that is left out of it by about 2 meV, on average.", "The bands have a gap of 4.44 eV, against a gap of 3.43 eV in r²SCAN with spin–orbit coupling.", "Within 0.3 eV of their top, the valence bands have maxima at Γ (one valley), at the zone-boundary point k = (0, 1, 0.5) (one valley, 0.06 eV lower) and at the zone-boundary point k = (0, 0, 0.5) (one valley, 0.17 eV lower). Here k is in the reciprocal axes of the conventional cell. Valleys with a barrier of under 15 meV between them count as one. Where two bands cross, the interpolation can make the crossing look like a valley.", "The sums count the calculated bands' states within 1.2 eV of the band edges, with BoltzTraP2's limit on the Fermi function's argument (fd._FD_XMAX) set to 60. For the second set, our script finds the mean squared velocity at each energy in bins of 0.005 meV, on up to eight randomly shifted k-meshes.", "BoltzTraP2 interpolated the bands from 446 k-points that symmetry leaves distinct, and misses further points near the edges by about 1 meV. The crystal's lattice planes lie up to 10.3 Å apart, so each k-point near a band edge was put on a line of 12 across the zone, at right angles to those planes. As a check, the sums were repeated with lines of half as many, and with a Fourier series that is smoother from one line to the next, each time with other random shifts. That changes the given tables of Seebeck coefficients and conductivities by 5% or less, with a coefficient's size taken as at least 86 μV/K and at most 500.", "The highest power factor is sought among the dopings of 10¹⁷ to 10²¹ per cm³ that give the coefficient the carriers' own sign, and leave the Fermi level within 0.5 eV of the gap. At 600 and 900 K it is still rising at one of those limits.", "The remaining notes are on the crystal's structure and ground state.", "The crystal lies 7 meV per atom above another structure of this formula, a measured one (COD 1534920) in space group P2_1/c."]}, "run_times": {"this_property": ["r²SCAN+SOC single point with band energies, 9 runs (36 atoms, 24 k-points): from 42 s (bands at 6 k-points) to 2.4 min (bands at 47 k-points) on 16 vCPUs (AMD EPYC), summing to 15 min.", "Gaussian-process model of a hybrid's correction to the bands, 3 runs: 3 to 4 s each on 4 vCPUs (Intel Xeon), summing to 10 s.", "HSE06+SOC single point with band energies, 5 runs (36 atoms, 12 k-points, bands at 6 k-points, light settings): 2.3 to 4.8 min each on 32 vCPUs (AMD EPYC), summing to 21 min.", "r²SCAN+SOC single point with band energies, 4 runs (36 atoms, 24 k-points): from 2.0 min to 5.5 min (both of those: bands at 43 k-points) on 16 vCPUs (Intel Xeon), summing to 14 min.", "BoltzTraP2, band interpolation and Boltzmann transport, 3 runs (36 atoms, 68 bands): from 2.3 min (446 irreducible k-points) to 2.5 min (336 irreducible k-points) on 4 vCPUs (AMD EPYC), summing to 7.3 min.", "BoltzTraP2, band interpolation and search for valleys (36 atoms, 68 bands, 281 irreducible k-points): 8 s on 4 vCPUs (AMD EPYC).", "Together these used 19 vCPU-hours."]}}